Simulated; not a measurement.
{"formula": "ScNiRu2B", "space_group": "P4/mmm", "property": "electric field gradients and quadrupole couplings", "method": {"name": "r²SCAN", "program": "our DFT code", "known_error": "In our tests on 74 crystals, none a known magnet or with a U, 83 quadrupole couplings lay typically 10% from the measured ones, but small ones can be far off, and in four salts with nearly degenerate d orbitals Fe's Mössbauer splittings were mostly 1.6 to 3 times too large."}, "notes": ["The gradients are for atoms at rest. Vzz is the tensor's principal value of largest size. A coupling is the size of eQVzz/h, for the isotope's tabulated quadrupole moment Q (Stone, IAEA, INDC(NDS)-0833, 2021).", "The gradient at Ni is less sure than the known error says. In our repeats of gradients over 0.3 × 10²¹ V/m² that passed our other checks, our DFT code's and VASP's sizes differed by over a quarter at 17 of 48 sites of Ni and 12 of 44 of Ir, against 4% of all others.", "The gradients are those of the magnetic state, whose order, uneven filling of the orbitals or slight distortion can give a site a gradient or an asymmetry that the structure's symmetry forbids. Where it makes a site's atoms differ, the largest is given. An NQR line leaves out the hyperfine field of that order, which would split it."], "caution": "Some of these results are doubtful; see the notes after them.", "values": {"sites": {"Sc": {"Vzz_1e21_V_per_m2": -1.22, "asymmetry": 0.0, "isotope": "45Sc", "quadrupole_coupling_size_MHz": 6.51, "highest_NQR_line_MHz": 1.39}, "Ni": {"Vzz_1e21_V_per_m2": 0.88, "asymmetry": 0.0, "isotope": "61Ni", "quadrupole_coupling_size_MHz": 3.43, "highest_NQR_line_MHz": 1.72}, "Ru": {"Vzz_1e21_V_per_m2": 10.1, "asymmetry": 0.94, "isotope": "101Ru", "quadrupole_coupling_size_MHz": 112, "highest_NQR_line_MHz": 30.0}, "B": {"Vzz_1e21_V_per_m2": 0.19, "asymmetry": 0.0, "Vzz_axis": "along c (towards a neighbouring Ni)", "isotope": "11B", "quadrupole_coupling_size_MHz": 0.191, "highest_NQR_line_MHz": 0.096}}}, "structure": {"cell": {"a": 4.116, "c": 3.823}, "sites": [["Sc", "1a", 0, 0, 0], ["Ni", "1c", 0.5, 0.5, 0], ["Ru", "2e", 0, 0.5, 0.5], ["B", "1d", 0.5, 0.5, 0.5]], "relaxed_in": "r²SCAN", "starting_structure": "a calculated one from the Alexandria database"}, "ground_state": {"method": "r²SCAN", "program": "our DFT code", "energy_above_hull_meV_per_atom": 90, "magnetic_order": "ferromagnetic", "kind_of_order_is_decided_in_this_method": false}, "notes_on_the_results": {"notes": ["By Löwdin's projections, B's p orbital along the axis of Vzz holds 0.93 electrons, and the two across it 0.93 each on average. These counts move charge from anions to cations, so they compare only between sites with like neighbours, and to about 0.03 electron. In our tests an imbalance of under 0.2 electron followed the gradient poorly.", "At Sc, Ni and Ru, a coarser mesh of k-points may change the gradient by up to a quarter, or by 0.04 × 10²¹ V/m² where it is small.", "Where the asymmetry is near 1, Vzz's sign and axis say little.", "The remaining notes are on the crystal's structure and ground state.", "The magnetic order is undecided, since the lowest states are too close to rank with confidence. DFT often gives a metal weak moments that the real one lacks, so this one's may not be real."]}, "run_times": {"this_property": ["Our DFT code, r²SCAN single point with electric field gradients (5 atoms, 5,880 k-points, spin-polarised): 43 s on 16 vCPUs (AMD EPYC).", "Our DFT code, r²SCAN single point with electric field gradients (5 atoms, 2,816 k-points, spin-polarised): 91 s on 4 vCPUs (AMD EPYC).", "Our DFT code, r²SCAN single point (5 atoms, 1,296 k-points, spin-polarised): 57 s on 4 vCPUs (AMD EPYC).", "Together these used 21 vCPU-minutes."]}}